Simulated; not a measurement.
{"formula": "K2TbYSe4", "space_group": "P2/m", "property": "relaxed structure and formation energy", "method": {"name": "r²SCAN+rVV10", "program": "our DFT code"}, "notes": ["A learned potential took the relaxation's first steps, and DFT finished it. No distortion of lower symmetry was looked for, except any that an order of spins or orbitals brings, so the crystal may be unstable against one.", "The hull is built from a list of measured and predicted phases of these elements, in the same method. Most of those were relaxed by a learned potential and then loosely by DFT, which in a few left the potential's cell as it was.", "A label such as K1 counts that element's sites, in the structure's order.", "The formation energy is relative to bcc K, hcp Tb (taken without spin, though weak 5d moments would lower that metal by about 20 meV per atom in r²SCAN with 4f frozen), hcp Y (ferromagnetic in r²SCAN+rVV10, unlike the real metal; the moments lower that metal by about 40 meV per Y atom) and trigonal Se.", "Our list of phases has no other structure of this formula, so none was compared.", "Tb is calculated as trivalent, with its 4f electrons held in the core, so their moment and levels are left out. Its PAW file is pslibrary's, regenerated with an added f projector that was set by agreement with VASP.", "Holding 4f in the core leaves false steps in formation energy from one lanthanide to the next. The energy above the hull mostly cancels these steps. A frozen 4f shell overstates the lanthanides' contraction. In our r²SCAN tests against measured cells, insulators' volumes were typically 2% too large with Pr or Nd and 1 to 2% too small with Dy to Tm, against 0.5% too large with Y, La or Lu.", "The gap in r²SCAN+rVV10 is usually too narrow, but the 4f levels that are left out, above all Pr's and Tb's, can really lie inside a wide gap, and make the real one narrower still."], "structure": {"cell": {"a": 7.244, "b": 4.18, "c": 7.932, "beta": 107.73}, "sites": [["K", "1a", 0, 0, 0], ["K", "1e", 0.5, 0.5, 0], ["Tb", "1f", 0, 0.5, 0.5], ["Y", "1g", 0.5, 0, 0.5], ["Se", "2m", 0.2367, 0, 0.7084], ["Se", "2n", 0.2643, 0.5, 0.2918]], "relaxed_in": "r²SCAN+rVV10", "before_relaxation": {"source": "a calculated one from the Alexandria database", "space_group": "P2/m", "cell": {"a": 7.315, "b": 4.225, "c": 8.063, "beta": 107.61}, "sites": [["K", "1a", 0, 0, 0], ["K", "1e", 0.5, 0.5, 0], ["Tb", "1f", 0, 0.5, 0.5], ["Y", "1g", 0.5, 0, 0.5], ["Se", "2m", 0.2358, 0, 0.7058], ["Se", "2n", 0.2654, 0.5, 0.2944]]}}, "values": {"formation_energy_eV_per_atom": -2.06, "energy_above_hull_meV_per_atom": 0, "band_gap_eV": 2.24, "gap_is_direct": true, "least_direct_gap_eV": 2.24, "density_g_per_cm3": 4.66, "volume_Å3_per_atom": 28.6, "magnetic_order_without_4f_moments": "none", "dimensions_of_bonding": 3, "is_polar": false, "nearest_neighbours_Å": {"Tb–Se": 2.88, "Y–Se": 2.88, "K–Se": 3.27}, "neighbours": {"K1": "6 Se at 3.27 Å [KSe₆ octahedron, angles 79 to 101°]", "K2": "6 Se at 3.27 Å [KSe₆ octahedron, angles 79 to 101°]", "Tb": "6 Se at 2.88 Å [TbSe₆ octahedron, angles 87 to 93°]", "Y": "6 Se at 2.88 Å [YSe₆ octahedron, angles 87 to 93°]", "Se1": "1 Y at 2.88 Å, 2 Tb at 2.88 Å and 3 K at 3.27 Å", "Se2": "2 Y at 2.88 Å, 1 Tb at 2.88 Å and 3 K at 3.27 Å"}, "lowest_mixture_of_other_formulas": [{"formula": "KTbSe2", "space_group": "R-3m", "share_of_atoms": 0.5, "formation_energy_eV_per_atom": -2.06, "structure_is_by_analogy": true}, {"formula": "KYSe2", "space_group": "R-3m", "share_of_atoms": 0.5, "formation_energy_eV_per_atom": -2.06, "structure_is_by_analogy": true}], "energy_above_that_mixture_meV_per_atom": 0}, "notes_on_the_results": {"notes": ["Through its 6 Se, Tb shares edges with 2 Tb and 4 Y. Through its 6 Se, Y shares edges with 4 Tb and 2 Y. That count leaves out K.", "No moments survive from a start with parallel spins.", "The band gap is direct, at Γ. The conduction bands are as low at the zone-boundary point k = (0.5, 0.5, −0.5), to within 0.01 eV. Here k is in the reciprocal axes of the conventional cell."], "on_the_method": {"known_error": "On compounds with a large volume per atom in our tests, it missed measured formation enthalpies by 0.06 eV per atom and volumes by 1.7% on average. Its competing phases and elements may have used any of our builds. Put on one zero, their energies agreed within 0.13 meV per atom in nine of ten, but about one magnetic run in fifty ended in another state."}}, "run_times": {"relaxation_and_ground_state": ["The learned potential PET-OMat, first guess at the structure, which DFT may not use (8 atoms): 6 s on 4 vCPUs (Intel Xeon).", "Our DFT code, r²SCAN+rVV10 single point, 2 runs (8 atoms): 17 s (168 k-points) and 33 s (48 k-points, spin-polarised) on 4 vCPUs (Intel Xeon).", "Our DFT code, r²SCAN+rVV10 relaxation (8 atoms, 48 k-points, 5 steps): 11 s on 16 vCPUs (Intel Xeon).", "Our DFT code, r²SCAN+rVV10 single point with band energies (8 atoms, 48 k-points, bands at 96 k-points): 10 s on 16 vCPUs (Intel Xeon).", "Our DFT code, r²SCAN+rVV10 single point with band energies (8 atoms, 48 k-points, bands at 21 k-points): 15 s on 4 vCPUs (Intel Xeon).", "Together these used 10 vCPU-minutes."]}}